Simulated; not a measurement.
{"fragment": "SiCl", "formula": "SiCl", "face": "ZrSi₂(021)", "about": "Part of a network of reactions for the thermal atomic layer deposition of ZrSi2 on itself. The slab was cut from the crystal at rev-vdW-DF2's lattice (a = 3.698, b = 14.789, c = 3.674 Å), and is 8.9 Å thick, with its lowest 56% of atoms held and Si outermost. In rev-vdW-DF2 it had the lowest surface energy, by only 2.8%, of 36 endings of 9 low-index faces that aren't polar, each in its smallest cell, at chemical potentials midway between those of the film's equilibria with its two neighbouring solids. In rev-vdW-DF2's tests of this slab with Cl, CO and an adatom, a finer k-mesh than the energies' moved an energy of adsorption by up to 0.02 eV (1.3%), a wider cell (where the site was the same) by 0.03 eV (2.3%), and more held layers by 0.10 eV (7.1%), where the percentages are of those energies' mean size. By rev-vdW-DF2's static energies this ending would take up more Si even at the film's Si-poor limit, so a lone fragment here binds to a face that would probably be partly covered.", "method": "Plane-wave PAW DFT. rev-vdW-DF2 made the structures and vibrations, from starts that learned potentials proposed, and r²SCAN+rVV10, optB88-vdW and RPBE are single points on those structures. optB88-vdW is close kin to rev-vdW-DF2, so their agreement shows little, and RPBE has no dispersion, so it binds large fragments too weakly. A star marks what is adsorbed. Each fragment is alone in its cell on a clean face, where a film that grows is crowded and rough. Energies are electronic, with no zero-point energy unless they say so. The slab is Zr18Si36, with its lowest 30 atoms held, in a cell of 0.92 nm² by 25 Å, with a dipole correction. Its k-mesh is 2×2 shifted for structures and 3×3 for energies, which are extrapolated from a Gaussian smearing of 0.2 eV. Each energy had a search for lower electronic states. rev-vdW-DF2's also tested for a magnet, and the other methods have spin only where it found one. Free molecules and solids were relaxed in rev-vdW-DF2 too, in cells and meshes of their own, and each method has one cutoff for them and the slab. Atoms count as bonded within 1.22 times the sum of their covalent radii plus 0.1 Å, and hollows of different stacking aren't told apart. Wavenumbers are with the slab held still, so by the reduced mass the stretch of a bond to one of its atoms is too low, by up to about half where that atom is much the lighter.", "search": "The learned potential PET-MAD relaxed 40 starts, which were made by docking it at random sites. It then tried 16 changes to the lowest. Another learned potential relaxed 48 more starts. DFT relaxed 2 of the proposed structures.", "known_errors": ["Against 9 binding energies of H, O and small molecules on Ru, Rh and Ir, derived from measurements, the mean absolute error was 0.33 eV (29% of the mean size) in rev-vdW-DF2, 0.49 (43%) in r²SCAN+rVV10, 0.33 (29%) in optB88-vdW and 0.29 (25%) in RPBE. In rev-vdW-DF2, all of them were too strong. RPBE's error is mostly that of NH₃ and two alkanes, which it binds too weakly or not at all. In rev-vdW-DF2, 7 differences between them of over 0.2 eV (0.61 on average) were 25% off, and 100% had the right sign. So rev-vdW-DF2 missed our pass mark (0.2 eV and 25%, with differences under 50% off and 85% right in sign). Trends between faces are barely tested. No measured case had a halogen, a precursor or a large ligand, or was on Mo or a compound.", "A random 75 early fragments were searched again, about three times as hard and from another seed. In rev-vdW-DF2 that found a state over 0.1 eV lower (3% of a mean formation energy) in 6 of them, by at most 0.8 eV. The larger ones among them had had about 50 to 65 starts on PET-MAD, where later ones have 112."], "first_starts_that_became_something_else_on_PET-MAD": {"Cl* + Si*": 9}, "formation_energy_eV": {"reaction": "SiH4(g) + HCl(g) → SiCl* + 2.5 H2(g)", "rev-vdW-DF2": -1.72, "r²SCAN+rVV10": -1.76, "optB88-vdW": -1.6, "RPBE": -1.31, "range": "0.45 eV, 28% of their mean size (0.16 eV without RPBE)", "signs": "agree"}, "in_rev-vdW-DF2": {"bonded": "Si to 3 Si and 2 Zr", "bonds_to_the_slab_Å": {"Si1–Si(s)": [2.41, 2.41, 2.73], "Si1–Zr(s)": [2.94, 2.94]}, "own_bonds_Å": {"Si1–Cl2": 2.09}, "bader_charge_e": -0.3, "bader_charges_e": {"Si1": 0.43, "Cl2": -0.73}, "work_function_eV": {"clean": 4.95, "with_it": 5.09}, "d_band_centre_of_the_bonded_atoms_when_clean_eV": 1.31, "largest_move_of_a_slab_atom_Å": 0.17, "wavenumbers_cm-1": "56 67 155 185 274 501", "poses_and_their_eV_above_it_on_the_structures_mesh": [["Si to 3 Si and 2 Zr", 0.0], ["Si to 2 Si and 2 Zr", 0.12]], "structure_Å": "Si1 0.00 0.00 0.61; Cl2 -0.15 0.10 2.70; Si(s) 0.29 -0.19 -2.10; Zr(s) -0.32 2.38 -1.09; Zr(s) -2.32 -0.60 -1.09; Si(s) -0.06 -2.14 -0.49; Si(s) 1.96 0.87 -0.49"}, "run_times": ["a search for a fragment's poses with the learned potential PET-MAD (56 atoms): 64 s on 16 vCPUs (Intel Xeon).", "relaxations with a learned potential, and not DFT (56 atoms): 3 s on one shared H100.", "rev-vdW-DF2 relaxation of a slab, 3 runs (54 to 56 atoms): 18 to 59 s each on 16 vCPUs (AMD EPYC).", "rev-vdW-DF2 single point on a slab, with a search for lower electronic states, 3 runs (54 to 56 atoms): 11 to 118 s each on 16 vCPUs (AMD EPYC).", "r²SCAN+rVV10 single point on a slab, with a search for lower electronic states, 2 runs (54 to 56 atoms): 48 to 105 s each on 16 vCPUs (AMD EPYC, Intel Xeon).", "optB88-vdW single point on a slab, with a search for lower electronic states, 2 runs (54 to 56 atoms): 39 to 50 s each on 16 vCPUs (Intel Xeon).", "RPBE single point on a slab, with a search for lower electronic states, 2 runs (54 to 56 atoms): 16 to 21 s each on 16 vCPUs (AMD EPYC).", "rev-vdW-DF2 force constants of an adsorbate by finite differences in the DFT code (56 atoms): 81 s on 16 vCPUs (AMD EPYC)."]}